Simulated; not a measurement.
{"series": "The electrode's outermost W site at interface 1, in a stack of amorphous HfO₂ between W(110) electrodes with 6.2 more O per nm², by what takes it", "what_changes": "what takes it", "about": "These values are gathered from the members' own records, and the series may have further members that aren't given here. A pair of members is compared in the methods that have both. The methods disagree on it if two put it in opposite orders, each by more than any stated margin, and it's otherwise too close to tell if one is within that margin. Signs are counted likewise. A percentage is null where the mean size is within the margin. Agreement between methods doesn't show that they're right.", "quantities": [{"quantity": "the formation energy at the electrode's Fermi level, with atoms from their elements, in eV", "methods_and_checks": ["Plane-wave PAW DFT, with waves that fade out about a cutoff of 510 eV and end at 561, a shifted 2×2×1 k-mesh and 0.2 eV of Gaussian smearing, extrapolated to none. The meta-GGA r²SCAN relaxed all the atoms, and so did the screened hybrid HSE06 for a defect that was put over 3.5 Å into the oxide. The other values, with the meta-GGA LAK's and the GGA PBEsol's, are single points on r²SCAN's structures. Each functional's last run had a search for lower electronic states, and a free spin unless a note says otherwise. A hybrid gives the oxide the widest gap of these, and is the least suited to the metal. Against 10 measured barriers for electrons, in stacks with stoichiometric interfaces, HSE06 was 1.34 eV off on average (42% of their size), mostly too low. That failed our check, as it did no better between like cases than predicting no change. Against 8 measured barriers for electrons, in stacks with oxidised interfaces, HSE06 was 0.80 eV off on average (25% of their size), mostly too low. That failed our check, as it did no better between like cases than predicting no change. A defect's shift of the barrier had the measured sign in 9 of 9 cases in HSE06, as a median over sites, though 7 of those medians were under 0.1 eV. No formation energy or size of a shift was checked. The cell is neutral, so any charge on the defect comes from the electrodes, whose Fermi level sets it. Every value is for this cell's 8.8 × 10¹³ defects per cm², with no correction to a lone defect. Inside the oxide that density favours smaller charges, lowers a positive defect's levels and raises a negative one's. No value has vibrations or temperature. The site lies in the electrode's outer plane at interface 1, where W70 had six W and two O."], "members": [{"member": "Al", "note": "In r²SCAN the bonding also changed over 5 Å from the defect (O125–Hf146 and W79–O134), which is particular to this model, and the bands' shifts include that dipole.", "HSE06": -1.17, "LAK": -1.18, "r²SCAN": -1.14, "PBEsol": -0.98}, {"member": "a vacancy", "note": "In r²SCAN the bonding also changed over 5 Å from the defect (Hf122–O142), which is particular to this model, and the bands' shifts include that dipole.", "HSE06": 0.62, "LAK": 0.41, "r²SCAN": 0.65, "PBEsol": 0.89}], "agreement": {"margin": 0.05, "all methods": {"on_each_member's_sign": {"agree": 2, "disagree": 0}, "on_each_pair's_order": {"agree": 1, "disagree": 0}}, "LAK against HSE06": {"on_each_member's_sign": {"agree": 2, "disagree": 0}, "on_each_pair's_order": {"agree": 1, "disagree": 0}, "mean_difference": -0.11, "mean_absolute_difference_as_percent_of_the_mean_size": 12.3, "mean_absolute_difference_in_changes_between_members_as_percent_of_their_mean_size": 11.2}, "r²SCAN against HSE06": {"on_each_member's_sign": {"agree": 2, "disagree": 0}, "on_each_pair's_order": {"agree": 1, "disagree": 0}, "mean_difference": 0.03, "mean_absolute_difference_as_percent_of_the_mean_size": 3.4, "mean_absolute_difference_in_changes_between_members_as_percent_of_their_mean_size": 0.0}, "PBEsol against HSE06": {"on_each_member's_sign": {"agree": 2, "disagree": 0}, "on_each_pair's_order": {"agree": 1, "disagree": 0}, "mean_difference": 0.23, "mean_absolute_difference_as_percent_of_the_mean_size": 25.7, "mean_absolute_difference_in_changes_between_members_as_percent_of_their_mean_size": 4.5}}}, {"quantity": "the shift of the electron barrier at the nearer interface, in eV", "methods_and_checks": ["Plane-wave PAW DFT, with waves that fade out about a cutoff of 510 eV and end at 561, a shifted 2×2×1 k-mesh and 0.2 eV of Gaussian smearing, extrapolated to none. The meta-GGA r²SCAN relaxed all the atoms, and so did the screened hybrid HSE06 for a defect that was put over 3.5 Å into the oxide. The other values, with the meta-GGA LAK's and the GGA PBEsol's, are single points on r²SCAN's structures. Each functional's last run had a search for lower electronic states, and a free spin unless a note says otherwise. A hybrid gives the oxide the widest gap of these, and is the least suited to the metal. Against 10 measured barriers for electrons, in stacks with stoichiometric interfaces, HSE06 was 1.34 eV off on average (42% of their size), mostly too low. That failed our check, as it did no better between like cases than predicting no change. Against 8 measured barriers for electrons, in stacks with oxidised interfaces, HSE06 was 0.80 eV off on average (25% of their size), mostly too low. That failed our check, as it did no better between like cases than predicting no change. A defect's shift of the barrier had the measured sign in 9 of 9 cases in HSE06, as a median over sites, though 7 of those medians were under 0.1 eV. No formation energy or size of a shift was checked. The cell is neutral, so any charge on the defect comes from the electrodes, whose Fermi level sets it. Every value is for this cell's 8.8 × 10¹³ defects per cm², with no correction to a lone defect. Inside the oxide that density favours smaller charges, lowers a positive defect's levels and raises a negative one's. No value has vibrations or temperature. The site lies in the electrode's outer plane at interface 1, where W70 had six W and two O."], "members": [{"member": "Al", "note": "In r²SCAN the bonding also changed over 5 Å from the defect (O125–Hf146 and W79–O134), which is particular to this model, and the bands' shifts include that dipole.", "HSE06": 0.0, "LAK": 0.01, "r²SCAN": 0.01, "PBEsol": 0.01}, {"member": "a vacancy", "note": "In r²SCAN the bonding also changed over 5 Å from the defect (Hf122–O142), which is particular to this model, and the bands' shifts include that dipole.", "HSE06": -0.08, "LAK": -0.07, "r²SCAN": -0.06, "PBEsol": -0.06}], "agreement": {"margin": 0.02, "all methods": {"on_each_member's_sign": {"agree": 1, "disagree": 0, "too_close_to_tell": 1}, "on_each_pair's_order": {"agree": 1, "disagree": 0}}, "LAK against HSE06": {"on_each_member's_sign": {"agree": 1, "disagree": 0, "too_close_to_tell": 1}, "on_each_pair's_order": {"agree": 1, "disagree": 0}, "mean_difference": 0.01, "mean_absolute_difference_as_percent_of_the_mean_size": 25.0, "mean_absolute_difference_in_changes_between_members_as_percent_of_their_mean_size": 0.0}, "r²SCAN against HSE06": {"on_each_member's_sign": {"agree": 1, "disagree": 0, "too_close_to_tell": 1}, "on_each_pair's_order": {"agree": 1, "disagree": 0}, "mean_difference": 0.015, "mean_absolute_difference_as_percent_of_the_mean_size": 37.5, "mean_absolute_difference_in_changes_between_members_as_percent_of_their_mean_size": 12.5}, "PBEsol against HSE06": {"on_each_member's_sign": {"agree": 1, "disagree": 0, "too_close_to_tell": 1}, "on_each_pair's_order": {"agree": 1, "disagree": 0}, "mean_difference": 0.015, "mean_absolute_difference_as_percent_of_the_mean_size": 37.5, "mean_absolute_difference_in_changes_between_members_as_percent_of_their_mean_size": 12.5}}}]}